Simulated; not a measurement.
{"formula": "(H3O)HSO4", "space_group": "P2_1/c", "property": "band gap", "method": {"name": "HSE06, without phonons or spin–orbit coupling, but for the values that name the coupling", "program": "dft", "known_error": "In our tests on crystals of molecules or rare-gas atoms, HSE06's gap was 2 to 4.6 eV narrower than our G₀W₀'s and 3.8 narrower than one measured band gap, though 0.3 above one edge of absorption."}, "structure": {"cell": {"a": 6.944, "b": 6.917, "c": 8.005, "beta": 106.19}, "sites": [["H", "4e", 0.0932, 0.1834, 0.104], ["H", "4e", 0.2313, 0.6656, 0.795], ["H", "4e", 0.2769, 0.6163, 0.2252], ["H", "4e", 0.4073, 0.6933, 0.4177], ["S", "4e", 0.2494, 0.1557, 0.4569], ["O", "4e", 0.0559, 0.2408, 0.4926], ["O", "4e", 0.1713, 0.0638, 0.2852], ["O", "4e", 0.2701, 0.6973, 0.328], ["O", "4e", 0.3385, 0.0145, 0.5904], ["O", "4e", 0.3841, 0.1834, 0.9545]], "relaxed_in": "r²SCAN+rVV10", "starting_structure": "a measured one from the Crystallography Open Database"}, "values": {"band_gap_eV": 7.88, "gap_type": "direct", "valence_top_at": "Γ", "conduction_bottom_at": "Γ", "least_direct_gap_eV": 7.88, "band_gap_with_spin_orbit_eV": 7.88}, "ground_state": {"method": "r²SCAN+rVV10", "program": "dft", "energy_above_hull_meV_per_atom": 0, "band_gap_eV": 6.54, "magnetic_order": "none"}, "notes_on_the_results": {"notes": ["Spin–orbit coupling doesn't change the gap in r²SCAN on this structure, and so is taken not to change HSE06's."]}, "run_times": {"this_property": ["HSE06 single point with band energies (40 atoms, 18 k-points, bands at 7 k-points): 20 s on 16 vCPUs (AMD EPYC).", "r²SCAN single point (40 atoms, 24 k-points): 11 s on 4 vCPUs (AMD EPYC).", "r²SCAN single point (40 atoms, 120 k-points): 11 s on 16 vCPUs (AMD EPYC).", "r²SCAN single point with band energies, 2 runs (40 atoms, 24 k-points): 8 s (bands at 16 k-points) and 14 s (bands at 84 k-points) on 16 vCPUs (AMD EPYC).", "r²SCAN+SOC single point with band energies (40 atoms, 24 k-points, with a search for the band edges over many further k-points): 21 s on 16 vCPUs (AMD EPYC).", "Together these used 20 vCPU-minutes.", "Of these, the runs added for a study of the band edges with spin–orbit coupling (methods run: r²SCAN, r²SCAN+SOC) used 15 vCPU-minutes.", "A calculation may also rest on runs that weren't added for it."]}}